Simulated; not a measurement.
{"formula": "Ba2InRuO6", "space_group": "P-3m1", "property": "lattice thermal conductivity", "of": {"temperature_K": 300}, "method": {"name": "harmonic phonons by finite displacements in r²SCAN", "program": "Our DFT code for the forces and phonopy 4.13 for the interpolation, with our own scripts for the force constants and sums", "known_error": "In our tests of r²SCAN, 11 of 136 crystals with a measured structure had an imaginary mode, and in 7 crystals whose lowest mode was at 20i to 73i cm⁻¹, VASP's lay within 9 cm⁻¹ of it."}, "notes": ["Its magnetic state has less symmetry than its space group, as has any distortion that comes with it, which can split modes, and where it makes two kinds of one named point, the softer is listed.", "The remaining notes are on the crystal's structure and ground state.", "A real form can lie above another if it is made at high pressure or temperature. DFT can also misrank two forms, as r²SCAN puts rutile above anatase, and hcp Co above bcc.", "r²SCAN can choose the wrong magnetic order, or give one to a crystal that really has none."], "caution": "Some of these results are doubtful; see the notes after them.", "structure": {"cell": {"a": 5.862, "c": 14.509}, "sites": [["Ba", "2c", 0, 0, 0.2473], ["Ba", "2d", "1/3", "2/3", 0.0946], ["Ba", "2d", "1/3", "2/3", 0.4019], ["In", "1a", 0, 0, 0], ["In", "2d", "1/3", "2/3", 0.6514], ["Ru", "1b", 0, 0, 0.5], ["Ru", "2d", "1/3", "2/3", 0.8431], ["O", "6i", 0.1561, 0.8439, 0.5778], ["O", "6i", 0.1728, 0.8272, 0.9155], ["O", "6i", 0.513, 0.487, 0.2427]], "relaxed_in": "r²SCAN", "starting_structure": "a measured one from the Crystallography Open Database"}, "values": {"conductivity_W_per_m_K": null}, "ground_state": {"method": "r²SCAN", "program": "our DFT code", "energy_above_hull_meV_per_atom": 29, "magnetic_order": "antiferromagnetic"}, "notes_on_the_results": {"notes": ["No conductivity was calculated, since the Boltzmann equation needs every phonon to be real.", "There are imaginary modes at 6 of the 6 wavevectors that were calculated. The lowest calculated mode is 80i cm⁻¹ at Γ. It has 95% of its kinetic energy on O. O moves furthest. So the crystal would distort at 0 K, unless zero-point motion prevents it. Heat can make such a structure stable, which harmonic phonons can't show.", "The remaining notes are on the crystal's structure and ground state.", "The crystal lies 29 meV per atom above another structure of this formula, one from Alexandria in space group Fm-3m.", "Without a U, the gap in r²SCAN of a compound with moments on an open d shell can be several times too narrow.", "The ground state leaves out spin–orbit coupling, which is strong on Ru, and can change or remove the moments, and with them the order and any gap."]}, "run_times": {"this_property": ["Our DFT code, r²SCAN single point, 240 runs (spin-polarised): from 48 s (60 atoms, 32 k-points) to 4.1 min (120 atoms, 16 k-points) on 16 vCPUs, summing to 8.0 h.", "Our DFT code, PBEsol+U single point, 2 runs (60 atoms, spin-polarised): 17 s (12 k-points) and 35 s (48 k-points) on 16 vCPUs (AMD EPYC).", "Our DFT code, PBEsol+U relaxation (60 atoms, 12 k-points, spin-polarised, 10 steps): 67 s on 16 vCPUs (AMD EPYC).", "Our DFT code, PBEsol+U single point with band energies, 2 runs (60 atoms, 48 k-points, spin-polarised): 62 s (bands at 21 k-points) and 85 s (bands at 46 k-points) on 16 vCPUs (AMD EPYC).", "Our DFT code, PBEsol+U DFPT permittivity and Born charges with their ground state (60 atoms, 30 k-points, 48-point k-mesh for the field's response in a reduced basis, spin-polarised): 30 min on 32 vCPUs (Intel Xeon).", "phonopy, phonon spectrum and thermal properties from given force constants (30 atoms): 13 s on 4 vCPUs (AMD EPYC).", "phonopy, phonon density of states from given force constants (30 atoms): 5 s on 4 vCPUs (AMD EPYC).", "Together these used 146 vCPU-hours."]}}